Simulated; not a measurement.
{"formula": "Mg2Pd5Sb2", "space_group": "P4/mmm", "property": "relaxed structure and formation energy", "method": {"name": "r²SCAN", "program": "dft", "known_error": "On compounds other than oxides and halides in our tests, it missed measured formation enthalpies by 0.06 eV per atom and volumes by 1.6% on average. Its competing phases and elements may have used any of our builds. Put on one zero, their energies agreed within 0.13 meV per atom in nine of ten, but about one magnetic run in fifty ended in another state."}, "notes": ["The values with spin–orbit coupling rest on a further run, with no atom moved. All the others leave it out.", "The hull is built from a list of measured and predicted phases of these elements, in the same method. Most of those were relaxed by a learned potential and then loosely by DFT, which in a few left the potential's cell as it was.", "In our tests the cohesive energies of 22 transition metals missed by 0.4 eV per atom on average, and a compound carries its elements' errors in proportion.", "The states at the Fermi level are averaged over about 0.1 eV.", "A label such as Mg1 counts that element's sites, in the structure's order.", "The formation energy is relative to hcp Mg, fcc Pd (ferromagnetic in r²SCAN, unlike the real metal; the moments lower that metal by about 10 meV per Pd atom) and rhombohedral Sb.", "Our list of phases has no other structure of this formula, so none was compared."], "structure": {"cell": {"a": 4.228, "c": 9.377}, "sites": [["Mg", "1a", 0, 0, 0], ["Mg", "1b", 0, 0, 0.5], ["Pd", "1c", 0.5, 0.5, 0], ["Pd", "4i", 0, 0.5, 0.1923], ["Sb", "2h", 0.5, 0.5, 0.3522]], "relaxed_in": "r²SCAN", "before_relaxation": {"source": "a guess, made by putting other elements into a known structure and scaling its cell", "space_group": "P4/mmm", "cell": {"a": 4.379, "c": 8.85}, "sites": [["Mg", "1a", 0, 0, 0], ["Mg", "1b", 0, 0, 0.5], ["Pd", "1c", 0.5, 0.5, 0], ["Pd", "4i", 0, 0.5, 0.2266], ["Sb", "2h", 0.5, 0.5, 0.3566]]}}, "values": {"formation_energy_eV_per_atom": -0.38, "energy_above_hull_meV_per_atom": 228, "cohesive_energy_eV_per_atom": 3.6, "band_gap_eV": 0.0, "states_at_fermi_level_per_eV_per_atom": 0.34, "unenhanced_sommerfeld_coefficient_mJ_per_K2_per_mol_of_atoms": 0.81, "density_g_per_cm3": 8.17, "volume_Å3_per_atom": 18.62, "magnetic_order": "none", "formation_energy_with_spin_orbit_eV_per_atom": -0.375, "band_gap_with_spin_orbit_eV": 0.0, "states_at_fermi_level_with_spin_orbit_per_eV_per_atom": 0.35, "dimensions_of_bonding": 3, "is_polar": false, "nearest_neighbours_Å": {"Pd–Sb": 2.59, "Mg–Pd": 2.78, "Pd–Pd": 2.78, "Mg–Sb": 3.3}, "neighbours": {"Mg1": "12 Pd (8 at 2.78 and 4 at 2.99 Å) [cuboctahedron]", "Mg2": "8 Sb at 3.30 Å and 8 Pd at 3.58 Å", "Pd1": "8 Pd at 2.78 Å and 4 Mg at 2.99 Å", "Pd2": "2 Sb at 2.59 Å, 4 Mg (2 at 2.78 and 2 at 3.58 Å) and 6 Pd (2 at 2.78 and 4 at 2.99 Å)", "Sb": "4 Pd at 2.59 Å, 1 Sb at 2.77 Å and 4 Mg at 3.30 Å"}, "lowest_mixture_of_other_formulas": [{"formula": "Mg2Pd5Sb", "space_group": "Pbam", "share_of_atoms": 0.667, "formation_energy_eV_per_atom": -0.639, "structure_is_from": "Alexandria"}, {"formula": "PdSb", "space_group": "P6_3/mmc", "share_of_atoms": 0.167, "formation_energy_eV_per_atom": -0.429, "structure_is_from": "the Materials Project"}, {"formula": "MgPdSb", "space_group": "F-43m", "share_of_atoms": 0.167, "formation_energy_eV_per_atom": -0.668, "structure_is_from": "the Materials Project"}], "energy_above_that_mixture_meV_per_atom": 228}, "notes_on_the_results": {"notes": ["DFT reaches this structure both by itself and after a learned potential has taken the relaxation's first steps. No distortion of lower symmetry was looked for, except any that an order of spins or orbitals brings, so the crystal may be unstable against one.", "No lower state came from starting with parallel spins."]}, "run_times": {"relaxation_and_ground_state": ["The learned potential PET-MAD, first guess at the structure, which DFT may not use (9 atoms): 17 s on 4 vCPUs (AMD EPYC).", "r²SCAN single point, 5 runs (9 atoms): from 5 s (196 k-points, light settings) to 13 s (64 k-points, spin-polarised) on 4 vCPUs (AMD EPYC), summing to 45 s.", "r²SCAN relaxation, 6 runs (9 atoms): from 7 s (100 k-points, 3 steps) to 33 s (216 k-points, 12 steps) on 4 vCPUs (AMD EPYC), summing to 1.8 min.", "r²SCAN relaxation (9 atoms, 576 k-points, 8 steps): 18 s on 16 vCPUs (Intel Xeon).", "r²SCAN single point with band energies (9 atoms, 294 k-points, bands at 144 k-points): 10 s on 16 vCPUs (Intel Xeon).", "r²SCAN single point with density of states (9 atoms, 147 k-points, 1,176-point k-mesh for the density of states): 10 s on 4 vCPUs (AMD EPYC).", "r²SCAN+SOC single point with density of states (9 atoms, 147 k-points, 1,176-point k-mesh for the density of states): 23 s on 16 vCPUs (Intel Xeon).", "Together these used 25 vCPU-minutes."]}}